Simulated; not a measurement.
{"formula": "Ce2O2Te", "space_group": "I4/mmm", "property": "band gap and magnetic moments under pressure", "method": {"name": "r²SCAN, from cells of slightly less and more volume with the shape and atoms relaxed, at 0 K", "program": "dft", "known_error": "In our tests of r²SCAN on nine mostly stiff crystals without moments, the gap's dE/d ln V was on average 1.0 eV from the measured one and its dE/dP 7 meV per GPa, though a soft crystal's error per GPa can be many times that, and those tests say nothing of a magnet's slopes."}, "notes": ["The slopes leave out spin–orbit coupling, which can change them.", "The remaining notes are on the crystal's structure and ground state.", "r²SCAN leaves the 4f electron of trivalent Ce at the Fermi level, which can make an insulator a metal. A partly filled 4f shell has several states in r²SCAN, and a calculation can end in one that is up to 0.1 eV per atom above the lowest.", "Beside the open 4f shell of trivalent Ce, Eu or Yb, the gap in r²SCAN usually opens at the 4f levels, and was 4 to 8 times too narrow in our tests on five oxides.", "r²SCAN can choose the wrong magnetic order, or give one to a crystal that really has none."], "caution": "The crystal's structure or ground state is in some doubt; see the notes after the results.", "values": {"gap_slope_with_pressure_meV_per_GPa": -55.2, "gap_slope_with_log_volume_eV": 3.83, "least_direct_gap_slope_with_log_volume_eV": 2.8, "log_moment_slope_with_log_volume": 0.09, "hydrostatic_bulk_modulus_GPa": 69.4}, "structure": {"cell": {"a": 4.079, "c": 12.968}, "sites": [["Ce", "4e", 0, 0, 0.3414], ["O", "4d", 0, 0.5, 0.25], ["Te", "2a", 0, 0, 0]], "relaxed_in": "r²SCAN", "starting_structure": "a measured one from the Crystallography Open Database"}, "ground_state": {"method": "r²SCAN", "program": "dft", "energy_above_hull_meV_per_atom": 0, "band_gap_eV": 0.28, "band_gap_with_spin_orbit_eV": 0.25, "magnetic_order": "ferromagnetic", "kind_of_order_is_decided_in_this_method": false}, "notes_on_the_results": {"notes": ["With 1% less and more volume (steps of 0.01 in ln V), and the shape and atoms relaxed, in the same magnetic order, the pressure changes by +0.71 and −0.68 GPa, which is a bulk modulus of 69.4 GPa. Each 1% of volume changes a by 0.27% and c by 0.46%.", "The r²SCAN gap changes by −39 meV when squeezed and by +37 meV when stretched, so dE/d ln V is 3.83 eV and dE/dP is −55.2 meV per GPa.", "The least direct gap changes by −29 meV when squeezed and by +27 meV when stretched, so its dE/d ln V is 2.80 eV and its dE/dP is −40.4 meV per GPa.", "The integral of the spin density's size, which is 0.44 μB per atom, changes by −0.09% when squeezed and by +0.09% when stretched, so d ln m/d ln V is 0.09. The net moment doesn't change.", "The remaining notes are on the crystal's structure and ground state.", "A distortion to a lower symmetry strains the crystal by up to 0.6% and shifts atoms by up to 0.03 Å, which is averaged out in the structure that is given."]}, "run_times": {"this_property": ["r²SCAN relaxation in a fixed cell, 7 runs (10 atoms, 200 k-points, spin-polarised): from 66 s (1 step) to 3.6 min (6 steps) on 16 vCPUs (AMD EPYC), summing to 16 min.", "r²SCAN single point, 3 runs (5 atoms, 405 k-points, spin-polarised): 2.0 to 2.1 min each on 4 vCPUs (AMD EPYC), summing to 6.3 min.", "r²SCAN single point with band energies, 3 runs (5 atoms, 405 k-points, spin-polarised): from 41 s to 52 s (both of those: bands at 340 k-points) on 16 vCPUs (AMD EPYC), summing to 2.2 min.", "Together these used 5.4 vCPU-hours."]}}